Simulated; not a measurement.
{"step": "a step that breaks In5–H263 and H264–H265 and forms Ga2–H264, In5–O120 and H263–H265, which the search gave in place of Ga–H + H′₂ → Ga–H′ + HH′", "site": "a dangling bond on Ga, backed by two As and one O", "place": "0.5 Å into the In₀.₅Ga₀.₅As from interface 2, the lower cation-terminated (001) face of In₀.₅Ga₀.₅As under Al₂O₃", "stack": "Al₂O₃ on cation-terminated In₀.₅Ga₀.₅As(001)", "model": "The clean cell has 262 atoms and is 11.8 × 11.7 Å in the plane. It repeats 19 Å of In₀.₅Ga₀.₅As and 13 Å of amorphous Al₂O₃, with no vacuum. The cell is a periodic stack of 19 Å of In₀.₅Ga₀.₅As(001), at its own r²SCAN lattice in the plane, and 13 Å of amorphous Al₂O₃, of about 3.2 g/cm³. The alloy is ordered, with In and Ga in alternate planes that are normal to the interface. The channel's two faces have 19 In–O, 14 Ga–O and 2 Ga–H bonds. The film has just enough oxygen to close every shell. The learned potentials NEP89 and PET-MAD melted the film and cooled it over about 140 ps, with restraints that kept the faces' chosen bonds, the layers and a small dipole, and kept it from crystallising. It was chosen from several such quenches for a clean gap and a weak field in the channel, in r²SCAN. r²SCAN made and undid 12 defects in it, to let it settle, and relaxed its atoms and its period. A real interface has many local structures, and this is only one model. The disorder of so small a cell leaves a built-in field of about 0.5 V/nm in the film, in HSE06, which shifts its levels with depth.", "method": "Plane-wave PAW DFT in our DFT code, with waves that fade out about a cutoff of 510 eV and end at 561, the one k-point (¼, ¼, ¼) and 0.01 eV of Gaussian smearing. A model of springs sketched routes for this step, with its possible partners and the sides from which they meet. PET-MAD and another learned potential followed those, and proposed 2 routes. The meta-GGA r²SCAN took a single point at each one's top, and relaxed the ends of each, with all atoms free in a fixed lattice. It ran a climbing-image nudged elastic band of five inner images on 2 of them, and the one with about the lowest top is given, with a preference for the named bonds and for low ends. The screened hybrid HSE06 then relaxed that route's ends and band again. The values in the double range-separated hybrid HISS are single points on HSE06's structures. The values in r²SCAN+rVV10 and the GGA RPBE are single points on r²SCAN's structures. The periodic images of each stage's fitted dipole are removed by this study's own model of layered dielectrics. Every functional's start, top and end were solved with a search for lower electronic states. This is one step at one site of one model, and another mechanism can be lower. The energies have no vibrations, tunnelling or temperature.", "known_errors": "Against 10 measured activation energies of H₂'s reaction with dangling bonds and of the H's loss, with zero-point terms, HSE06 was 0.35 eV off on average (16% of their size). That missed our marks, but beat predicting no change between like cases. The others' mean misses were: HISS 0.36 eV (17%), r²SCAN 0.39 eV (18%). At the Si and Ge of a channel, its barriers counted from H₂ in the gas were on average 0.33 eV too low (21%), and its energies to free an H atom 0.48 eV too high (18%). Some of the measured barriers count from H₂ dissolved in the oxide, which could move that first error by 0.1 eV (6%) either way. Those are all in Si, SiGe, SiC or SiO₂, and no other material's, passivant's or step's energy was checked. In 162 cases drawn at random, a wider search from another seed found a top over 0.1 eV lower in r²SCAN for 11, by up to 1.05 eV (65% of its barrier). In 124 cases, VASP's r²SCAN barrier on the same structures differed by 0.01 eV on average (0.9%).", "notes": ["The path was begun for the named step, so a more direct one between these ends can be much lower.", "In r²SCAN another route's start, with the reactants placed otherwise, lies 0.49 eV under this one's, so the barrier from there is that much higher."], "conventions": "The reaction energy is the end's less the start's. Each is this route's own local minimum, with the reactants or the products side by side, and their lowest form can lie well under it. Atoms keep their numbers in the clean stack, but for added ones and the site's own H, which follow those, and z runs across the layers. Each near atom is given in one periodic image, so a bond may cross the cell's edge. An IAO charge is an atom's charge in our DFT code's intrinsic atomic orbitals.", "bonds_in_HSE06": {"broken": ["In5–H263", "H264–H265"], "formed": ["Ga2–H264", "In5–O120", "H263–H265"]}, "barrier_eV": {"HSE06": 0.24, "HISS": 0.24, "r²SCAN": 0.22, "r²SCAN+rVV10": 0.24, "RPBE": 0.36}, "reverse_barrier_eV": {"HSE06": 0.76, "HISS": 0.88, "r²SCAN": 0.72, "r²SCAN+rVV10": 0.71, "RPBE": 0.63}, "reaction_energy_eV": {"HSE06": -0.53, "HISS": -0.65, "r²SCAN": -0.49, "r²SCAN+rVV10": -0.48, "RPBE": -0.26}, "eV over the neutral passivated site alone and H₂ in the gas": {"start": {"HSE06": 0.78, "HISS": 0.85, "r²SCAN": 0.67, "r²SCAN+rVV10": 0.55, "RPBE": 0.78}, "top": {"HSE06": 1.02, "HISS": 1.09, "r²SCAN": 0.9, "r²SCAN+rVV10": 0.79, "RPBE": 1.14}, "end": {"HSE06": 0.25, "HISS": 0.21, "r²SCAN": 0.18, "r²SCAN+rVV10": 0.07, "RPBE": 0.51}}, "agreement_of_the_functionals": {"spread_of_the_barrier": "0.14 eV, or 58% of HSE06's barrier", "all_give_the_reaction_energy_one_sign": true}, "paths": {"HSE06": {"distance_along_it_angstrom": [0.0, 1.12, 2.37, 3.65, 4.67, 5.88, 6.59], "uncorrected_energy_eV": [0.0, 0.09, 0.15, 0.24, -0.36, -0.49, -0.53], "lengths_angstrom": {"Ga2–H263": [2.37, 2.45, 2.72, 2.98, 2.94, 3.24, 3.54], "Ga2–H264": [2.74, 2.5, 2.21, 1.84, 1.55, 1.54, 1.55], "In5–O120": [2.88, 2.85, 2.69, 2.39, 2.13, 2.13, 2.13], "In5–H263": [1.82, 1.81, 1.77, 1.82, 2.25, 2.52, 2.67], "H263–H265": [3.47, 2.66, 1.89, 1.21, 0.76, 0.75, 0.75], "H264–H265": [0.75, 0.75, 0.77, 0.85, 1.71, 2.0, 1.99]}}, "r²SCAN": {"distance_along_it_angstrom": [0.0, 1.12, 2.34, 3.42, 4.36, 5.38, 6.41], "uncorrected_energy_eV": [0.0, 0.1, 0.18, 0.22, -0.26, -0.43, -0.49], "lengths_angstrom": {"Ga2–H263": [2.16, 2.48, 2.77, 2.99, 3.03, 3.13, 3.56], "Ga2–H264": [2.73, 2.49, 2.23, 1.89, 1.56, 1.54, 1.55], "In5–O120": [2.92, 2.86, 2.69, 2.45, 2.15, 2.14, 2.14], "In5–H263": [1.88, 1.8, 1.77, 1.8, 2.15, 2.42, 2.66], "H263–H265": [3.4, 2.68, 1.9, 1.31, 0.77, 0.75, 0.75], "H264–H265": [0.75, 0.75, 0.76, 0.82, 1.51, 2.01, 2.04]}}}, "hydrogen's_vibrations_in_r²SCAN": {"moving_atoms_with_all_others_held": ["H263", "H264", "H265"], "harmonic_modes_per_cm": {"start": [218, 280, 467, 503, 571, 589, 659, 1029, 4309], "top": ["124i", 378, 456, 490, 775, 921, 1095, 1552, 3114], "end": [231, 312, 402, 498, 503, 579, 777, 1967, 4266]}, "zero_point_energy_to_add_eV": {"barrier": {"H": 0.01, "D": 0.007}, "reverse_barrier": {"H": -0.047, "D": -0.033}, "reaction_energy": {"H": 0.056, "D": 0.04}}}, "rates": {"about": "Estimates as (kT/h) exp(−barrier/kT), with any zero-point term above, and with no entropy or tunnelling. They are for atoms that already lie as at that end, so the supply of a reactant isn't in them. A barrier under 0.15 eV has none, nor has a path with no top between its ends, or an end that is held or that lies over a dip. The isotope ratio is from the harmonic partition functions of the modes above. An error of 0.1 eV is a factor of 18 at 125 °C, and of 6 at 400 °C.", "forward at 125 °C": {"log10_per_second": {"HSE06": 9.8, "HISS": 9.8, "r²SCAN": 10.0, "r²SCAN+rVV10": 9.8, "RPBE": 8.2}, "spread_in_decades": 1.8, "rate_over_that_with_D_for_every_moving_H": 1.5}, "forward at 400 °C": {"log10_per_second": {"HSE06": 11.3, "HISS": 11.3, "r²SCAN": 11.4, "r²SCAN+rVV10": 11.3, "RPBE": 10.4}, "spread_in_decades": 1.0, "rate_over_that_with_D_for_every_moving_H": 1.6}, "reverse at 125 °C": {"log10_per_second": {"HSE06": 3.9, "HISS": 2.4, "r²SCAN": 4.4, "r²SCAN+rVV10": 4.5, "RPBE": 5.5}, "spread_in_decades": 3.1, "rate_over_that_with_D_for_every_moving_H": 2.3}, "reverse at 400 °C": {"log10_per_second": {"HSE06": 7.8, "HISS": 6.9, "r²SCAN": 8.1, "r²SCAN+rVV10": 8.2, "RPBE": 8.8}, "spread_in_decades": 1.9, "rate_over_that_with_D_for_every_moving_H": 2.0}}, "electrons_in_HSE06": {"gap of In₀.₅Ga₀.₅As, eV": 0.52, "start": {"iao_charges": {"H263": -0.18, "H264": 0.05, "H265": -0.01, "Ga2": 0.58}}, "top": {"iao_charges": {"H263": -0.22, "H264": -0.04, "H265": 0.12, "Ga2": 0.57}}, "end": {"iao_charges": {"H263": -0.02, "H264": -0.15, "H265": 0.06, "Ga2": 0.48}}}, "ends_in_HSE06": {"start": [{"atom": "H263", "bonds_angstrom": {"In5": 1.822}}, {"atom": "H264", "bonds_angstrom": {"H265": 0.748}}, {"atom": "H265", "bonds_angstrom": {"H264": 0.748}}, {"atom": "Ga2", "bonds_angstrom": {"O118": 1.822, "As9": 2.414, "As10": 2.501}, "bond_angles_degrees": [102.7, 121.0, 125.8]}], "end": [{"atom": "H263", "bonds_angstrom": {"H265": 0.75}}, {"atom": "H264", "bonds_angstrom": {"Ga2": 1.553}}, {"atom": "H265", "bonds_angstrom": {"H263": 0.75}}, {"atom": "Ga2", "bonds_angstrom": {"H264": 1.553, "O118": 1.86, "As9": 2.486, "As10": 2.592}, "bond_angles_degrees": [96.3, 98.2, 107.5, 113.4, 118.7, 123.0]}]}, "near_atoms_in_HSE06_angstrom": {"start": {"H265": [-0.35, 2.65, -0.68], "H264": [-0.86, 2.31, -1.11], "H263": [0.29, -0.57, 0.47], "Ga2": [-1.47, 0.88, 1.14], "O262": [0.46, -0.98, -2.45], "Al258": [-1.36, -1.15, -2.19], "In5": [1.54, -1.87, 0.69], "O121": [-2.66, -0.95, -0.96], "As10": [0.42, 2.24, 2.04], "O249": [-1.35, 0.74, -2.7], "Al142": [0.4, 0.6, -3.18], "O153": [1.8, 1.57, -2.43], "As9": [-2.44, -0.91, 2.44], "O118": [-2.9, 1.52, 0.22], "O125": [2.03, -2.76, -1.1], "Al190": [0.97, -2.74, -2.6], "Al197": [-3.76, 0.45, -0.88], "In7": [2.54, 3.2, 0.49], "O117": [3.86, 1.71, -0.48], "As13": [3.56, -0.78, 2.05], "Al135": [3.54, 1.19, -2.19], "Al206": [1.14, 3.29, -2.79], "O127": [1.71, 4.08, -1.17], "O205": [0.07, 2.3, -3.99], "Al148": [-1.83, 2.05, -3.89], "O165": [4.31, -0.35, -2.39], "Ga6": [5.04, 0.63, 0.6], "O183": [-2.53, 3.4, -2.93], "O254": [-0.28, 4.54, -2.55], "O120": [3.88, -3.56, 0.72], "Al187": [0.73, 5.54, -1.52]}, "top, those over 0.1 Å from the start": {"H265": [0.0, 0.0, 0.0], "H264": [-0.53, 0.53, -0.39], "H263": [0.8, -0.71, 0.57], "Ga2": [-1.55, 1.07, 1.04], "In5": [1.89, -2.15, 0.83], "As9": [-2.37, -0.83, 2.35], "O118": [-3.04, 1.65, 0.16], "As13": [3.67, -0.73, 2.17], "O120": [3.81, -3.56, 0.65]}, "end, those over 0.1 Å from the start": {"H265": [1.47, -0.18, -0.49], "H264": [-0.47, 0.27, -0.3], "H263": [1.93, 0.05, 0.05], "Ga2": [-1.44, 0.88, 0.75], "In5": [2.12, -2.45, 0.99], "O121": [-2.76, -0.92, -1.01], "As9": [-2.36, -0.8, 2.34], "O118": [-3.04, 1.61, 0.17], "As13": [3.63, -0.7, 2.19], "O120": [3.84, -3.64, 0.62]}}, "other_routes_in_r²SCAN": ["Its top lies 0.13 eV over the given one's."], "run_times": ["r²SCAN relaxation in our DFT code (262 atoms): 176 s on 16 vCPUs (AMD EPYC).", "r²SCAN single point with a search for lower states in our DFT code, 4 runs (262 to 264 atoms): 114 to 373 s each on 32 vCPUs (AMD EPYC, AMD EPYC 9755, Intel Xeon).", "sketches of the reaction's routes from a model of springs: 4 s on 2 vCPUs (AMD EPYC).", "searches for saddles and their ends with a learned potential, and not DFT (264 atoms): 101 s on one shared H100.", "r²SCAN single point in our DFT code, 2 runs (264 atoms): 110 to 153 s each on 16 vCPUs (Intel Xeon).", "r²SCAN relaxation of a reaction's end in our DFT code, 4 runs (264 atoms): 215 to 702 s each on 16 vCPUs (AMD EPYC 9755, Intel Xeon).", "search of the reaction's routes with the learned potential PET-MAD (264 atoms): 516 s on 16 vCPUs (AMD EPYC).", "r²SCAN elastic band in our DFT code, 2 runs (264 atoms): 1,623 to 2,065 s each on 32 vCPUs (AMD EPYC 9755, Intel Xeon).", "HSE06 relaxation in our DFT code (262 atoms): 330 s on 32 vCPUs (AMD EPYC).", "HSE06 single point with a search for lower states in our DFT code (262 atoms): 55 s on one H200.", "HSE06 relaxation of a reaction's end in our DFT code, 2 runs (264 atoms): 429 to 942 s each on 32 vCPUs (AMD EPYC, AMD EPYC 9755).", "HSE06 elastic band in our DFT code (264 atoms): 161 s on one H100.", "HSE06 single point with a search for lower states in our DFT code, 3 runs (264 atoms): 55 to 68 s each on one H100.", "HISS single point with a search for lower states in our DFT code, 4 runs (262 to 264 atoms): 68 to 74 s each on one H100.", "RPBE single point with a search for lower states in our DFT code, 4 runs (262 to 264 atoms): 92 to 183 s each on 32 vCPUs (AMD EPYC, AMD EPYC 9755).", "r²SCAN+rVV10 single point with a search for lower states in our DFT code, 4 runs (262 to 264 atoms): 99 to 284 s each on 32 vCPUs (AMD EPYC, AMD EPYC 9755, Intel Xeon).", "r²SCAN displacements of hydrogen in our DFT code, 3 runs (264 atoms): 647 to 1,253 s each on 16 vCPUs (AMD EPYC 9R45, Intel Xeon)."]}